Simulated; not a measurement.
{"formula": "NiZn5", "space_group": "P-62m", "property": "Bader charges", "method": {"name": "r²SCAN, with Bader's analysis of the density", "program": "our DFT code", "known_error": "In our tests on over 100 crystals, our DFT code's and VASP's mean charges of an element differed by 0.01 e in the median, and by about 0.3 e at most, in perchlorates, where our DFT code's match a calculation with all the electrons."}, "notes": ["A Bader charge is not an oxidation state: in a salt it's usually smaller, and in an alloy it also counts how the atoms share the space.", "Our own script averages the atoms' charges, and gives any maximum of the density on a bond between two like atoms of a non-metal or metalloid to those atoms.", "Electrons between the atoms, as in an electride, count as an atom's unless the density has a maximum there."], "structure": {"cell": {"a": 4.636, "c": 4.199}, "sites": [["Ni", "1a", 0, 0, 0], ["Zn", "2c", "1/3", "2/3", 0], ["Zn", "3g", 0.322, 0, 0.5]], "relaxed_in": "r²SCAN", "starting_structure": "a calculated one from the Alexandria database"}, "values": {"mean_charges_e": {"Ni": -0.35, "Zn": 0.07}, "mean_basin_volumes_Å3": {"Ni": 13.4, "Zn": 13.0}}, "ground_state": {"method": "r²SCAN", "program": "our DFT code", "energy_above_hull_meV_per_atom": 58, "magnetic_order": "none"}, "run_times": {"this_property": ["Our DFT code, r²SCAN single point with Bader charges (6 atoms, 1,452 k-points): 32 s on 4 vCPUs (AMD EPYC)."]}}